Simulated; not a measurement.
{"formula": "ZrTeS", "space_group": "P3m1", "property": "relaxed structure and formation energy", "method": {"name": "r²SCAN+rVV10", "program": "dft", "known_error": "On layered crystals in our tests, it missed measured formation enthalpies by 0.08 eV per atom and volumes by 1.9% on average. Its competing phases and elements may have used one too. Put on one zero, their energies agreed within 0.13 meV per atom in nine of ten, but about one magnetic run in fifty ended in another state."}, "notes": ["A learned potential took the relaxation's first steps, and DFT finished it. No distortion of lower symmetry was looked for, except any that an order of spins or orbitals brings, so the crystal may be unstable against one.", "The hull is built from a list of measured and predicted phases of these elements, in the same method. Most of those were relaxed by a learned potential and then loosely by DFT, which in a few left the potential's cell as it was.", "In our tests the cohesive energies of 22 transition metals missed by 0.4 eV per atom on average, and a compound carries its elements' errors in proportion.", "The formation energy is relative to ω-Zr (lower in r²SCAN+rVV10 than its usual form), trigonal Te and orthorhombic S₈.", "Our list of phases has no other structure of this formula, so none was compared."], "caution": "Some of these results are doubtful; see the notes after them.", "values": {"formation_energy_eV_per_atom": -1.419, "energy_above_hull_meV_per_atom": 7, "cohesive_energy_eV_per_atom": 5.27, "band_gap_eV": 0.0, "states_at_fermi_level_per_eV_per_atom": 0.04, "unenhanced_sommerfeld_coefficient_mJ_per_K2_per_mol_of_atoms": 0.1, "density_g_per_cm3": 5.15, "volume_Å3_per_atom": 26.97, "magnetic_order": "none", "formation_energy_with_spin_orbit_eV_per_atom": -1.417, "band_gap_with_spin_orbit_eV": 0.0, "states_at_fermi_level_with_spin_orbit_per_eV_per_atom": null, "dimensions_of_bonding": 2, "is_polar": true, "nearest_neighbours_Å": {"Zr–S": 2.56, "Zr–Te": 2.91}, "neighbours": {"Zr": "3 S at 2.56 Å and 3 Te at 2.91 Å [ZrS₃Te₃ octahedron, angles 82 to 97°]", "Te": "3 Zr at 2.91 Å", "S": "3 Zr at 2.56 Å"}, "shortest_distances_of_other_pairs_Å": {"Zr–Zr": 3.83}, "lowest_mixture_of_other_formulas": [{"formula": "ZrS2", "space_group": "P-3m1", "share_of_atoms": 0.5, "formation_energy_eV_per_atom": -1.796, "structure_is_from": "the Materials Project"}, {"formula": "ZrTe2", "space_group": "P-3m1", "share_of_atoms": 0.5, "formation_energy_eV_per_atom": -1.057, "structure_is_from": "the Materials Project"}], "energy_above_that_mixture_meV_per_atom": 7}, "structure": {"cell": {"a": 3.832, "c": 6.36}, "sites": [["Zr", "1a", 0, 0, 0], ["Te", "1b", "1/3", "2/3", 0.2981], ["S", "1c", "2/3", "1/3", 0.7974]], "relaxed_in": "r²SCAN+rVV10", "before_relaxation": {"source": "a calculated one, made by putting other elements into a structure from the Materials Project or the Crystallography Open Database and relaxing it with the learned potential PET-OMat", "space_group": "P3m1", "cell": {"a": 3.835, "c": 6.713}, "sites": [["Zr", "1a", 0, 0, 0], ["Te", "1b", "1/3", "2/3", 0.2871], ["S", "1c", "2/3", "1/3", 0.8065]]}}, "notes_on_the_results": {"notes": ["The values with spin–orbit coupling rest on a further run, with no atom moved. All the others leave it out. The states vary steeply with energy near the Fermi level, so their average can be far from the density at that level itself.", "The states at the Fermi level are averaged over about 0.1 eV. Its bands overlap so little that this average may be what gives it most of them, so they and the Sommerfeld coefficient are only rough.", "Through its 3 Te and 3 S, Zr shares edges with 6 Zr.", "The strongest bonds, judged by their lengths, form layers, and the shortest contact between those is Te–S at 3.87 Å.", "No lower state came from starting with parallel spins.", "Any gap is under 0.05 eV, as the valence and conduction bands touch or nearly do. They are at most 0.02 eV apart.", "With spin–orbit coupling it has no gap, as the valence and conduction bands overlap by at least 0.21 eV.", "Its bands, in r²SCAN+rVV10, touch or overlap only slightly, and that functional can close a real gap."]}, "run_times": {"relaxation_and_ground_state": ["r²SCAN+rVV10 single point, 4 runs (3 atoms): from 5 s (144 k-points, spin-polarised) to 9 s (450 k-points, spin-polarised, light settings) on 4 vCPUs (Intel Xeon), summing to 28 s.", "r²SCAN+rVV10 relaxation, 2 runs (3 atoms): 6 s (576 k-points, 5 steps) and 14 s (288 k-points, 7 steps) on 4 vCPUs (AMD EPYC).", "r²SCAN+rVV10 relaxation (3 atoms, 3,179 k-points, 2 steps): 14 s on 16 vCPUs (Intel Xeon).", "r²SCAN+rVV10 single point with band energies, 2 runs (3 atoms, 600 k-points): 8 s (bands at 26 k-points) and 14 s (bands at 324 k-points) on 4 vCPUs (Intel Xeon).", "r²SCAN+rVV10 single point with band energies (3 atoms, 600 k-points, bands at 1,119 k-points): 16 s on 16 vCPUs (AMD EPYC).", "r²SCAN+rVV10 single point with density of states (3 atoms, 2,025 k-points): 22 s on 4 vCPUs (Intel Xeon 6975P-C).", "r²SCAN+rVV10+SOC single point with density of states (3 atoms, 2,025 k-points): 10 s on 16 vCPUs (AMD EPYC).", "r²SCAN+rVV10+SOC single point with band energies (3 atoms, 2,025 k-points, bands at 9 k-points): 9 s on 16 vCPUs (AMD EPYC).", "Together these used 19 vCPU-minutes."]}}